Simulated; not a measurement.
{"formula": "ZnGeP2", "space_group": "I-42d", "property": "how the gap and the moments change with volume and pressure", "method": {"name": "a calculation under pressure, starting from the crystal as relaxed in BLYP", "program": "our DFT code", "run_in": "BLYP", "as_run": ["Our DFT code calculated the response to pressure, in BLYP."], "in_general": "The crystal is held at 2% less and more volume, or 1% if its gap is narrow, with its shape and atoms relaxed, in the ground state's own method and magnetic order. The gap is that method's own, and not a hybrid's. No slope counts where the two sides differ widely, as when another band edge or spin state takes over. Our DFT code or VASP gives each cell's forces, stress, moments and levels. Our DFT code relaxes the atoms, and our own scripts do so for VASP, whose stress they correct for its cutoff. They also choose the cells and take differences."}, "notes": ["Our DFT code calculated the response to pressure, in BLYP."], "values": {"gap's_slope_with_the_logarithm_of_the_volume_in_eV": -6.61, "gap's_slope_with_pressure_in_meV_per_GPa": 106.6, "least_direct_gap's_slope_with_the_logarithm_of_the_volume_in_eV": -6.61, "growth_of_the_moments_for_1%_more_volume_in_%": null, "bulk_modulus_under_hydrostatic_pressure_in_GPa": 62}, "structure": {"cell": {"a": 5.601, "c": 11.053}, "sites": [["Zn", "4a", 0, 0, 0], ["Ge", "4b", 0, 0, 0.5], ["P", "8d", 0.254, 0.25, 0.125]], "relaxed_in": "BLYP", "starting_structure": "a measured one from the Crystallography Open Database"}, "notes_on_the_results": {"notes": ["Under pressure: with 2% less and more volume (steps of 0.02 in ln V), and the shape and atoms relaxed, the pressure changes by +1.30 and −1.18 GPa, which is a bulk modulus of 62.0 GPa. Each 1% of volume changes a by 0.34% and c by 0.33%.", "The BLYP gap changes by +133 meV when squeezed and by −131 meV when stretched, so dE/d ln V is −6.61 eV and dE/dP is 106.6 meV per GPa.", "The gap stays direct, so the least direct gap has the same slope."]}, "run_times": {"this_calculation": ["Our DFT code, BLYP relaxation in a fixed cell, 5 runs (8 atoms, 245 k-points): from 10 s to 42 s (both of those: 2 steps) on 4 vCPUs (Intel Xeon), summing to 1.8 min.", "Our DFT code, BLYP single point with band energies, 3 runs (8 atoms, 147 k-points): from 21 s (bands at 37 k-points) to 31 s (bands at 40 k-points) on 4 vCPUs (Intel Xeon), summing to 80 s.", "Together these used 12 vCPU-minutes."]}}